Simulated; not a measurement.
{"formula": "Yb6Mn23", "space_group": "Fm-3m", "property": "magnetic ground state among collinear orders", "method": {"name": "r²SCAN", "program": "dft", "known_error": "On metals of V to Ni other than oxides and halides in our tests, it told rightly whether a magnet has a net moment or is an antiferromagnet in 82 of 96, made strong magnets' net moments 14% too large on average, and gave moments to 13 of 22 that have no magnetic order. Its competing phases and elements may have used any of our builds. Put on one zero, their energies agreed within 0.13 meV per atom in nine of ten, but about one magnetic run in fifty ended in another state."}, "notes": ["The moments are spins alone, and a site's is that within a sphere whose radius is about 0.4 of its atom's shortest bond.", "A label such as Mn1 counts that element's sites, in the structure's order.", "The values with spin–orbit coupling rest on a further run, with no atom moved and the spins started along c. All the others leave it out.", "Moments that are too large can reverse the polarisation's sign, as they do in iron.", "r²SCAN binds trivalent Yb too weakly, by about 0.6 eV for each Yb atom beyond its usual error, and divalent YbCl₂ by 0.4, in our tests against measurement. It also puts Yb's filled 4f levels too high, which narrows the gap of a compound of divalent Yb or closes it.", "In our tests r²SCAN made most magnetic metals' net moments too large, a few by over half. A weak moment can be several times too large, and even a large one may not be real.", "r²SCAN's large moments on Mn made several metals' volumes over 5% too large in our tests."], "caution": "Some of these results are doubtful; see the notes after them.", "structure": {"cell": {"a": 12.726}, "sites": [["Yb", "24e", 0.2932, 0, 0], ["Mn", "4a", 0, 0, 0], ["Mn", "24d", 0, 0.25, 0.25], ["Mn", "32f", 0.1212, 0.1212, 0.1212], ["Mn", "32f", 0.3219, 0.3219, 0.3219]], "relaxed_in": "r²SCAN", "starting_structure": "a calculated one from the Materials Project"}, "values": {"magnetic_order": "ferrimagnetic", "kind_of_order_is_decided_in_this_method": true, "net_moment_μB_per_formula_unit": 31.08, "magnetisation_T": 0.7, "site_moments_μB": {"Yb": 0.17, "Mn1": -3.79, "Mn2": -3.76, "Mn3": 3.76, "Mn4": 3.29}, "spin_polarisation_at_fermi_level_percent": -51, "with_spin_orbit": {"sizes_of_spin_moments_μB": {"Yb": 0.15, "Mn": {"from": 3.29, "to": 3.78}}, "net_spin_moment_μB_per_formula_unit": 29.66}, "without_it_on_the_same_k_points": {"sizes_of_spin_moments_μB": {"Yb": 0.17, "Mn": {"from": 3.29, "to": 3.78}}, "net_spin_moment_μB_per_formula_unit": 31.11}, "list_of_orders": [{"order": "spins opposed in none of the Mn4–Mn4 pairs at 2.59 Å, all of the Mn2–Mn4 pairs at 2.61 Å and all of the Mn1–Mn3 pairs at 2.67 Å (0.1 μB on Yb)", "energy_meV_per_magnetic_atom": 0}, {"order": "spins opposed in none of the Mn4–Mn4 pairs at 2.59 Å, all of the Mn2–Mn4 pairs at 2.61 Å, none of the Mn1–Mn3 pairs at 2.67 Å and all of the Mn2–Yb pairs at 3.23 Å", "energy_meV_per_magnetic_atom": 43}, {"order": "spins opposed in half of the Mn4–Mn4 pairs at 2.59 Å, 3/4 of the Mn2–Mn4 pairs at 2.61 Å, all of the Mn1–Mn3 pairs at 2.67 Å and all of the Mn2–Yb pairs at 3.23 Å", "energy_meV_per_magnetic_atom": 61}]}, "ground_state": {"method": "r²SCAN", "program": "dft", "energy_above_hull_meV_per_atom": 0}, "notes_on_the_results": {"notes": ["By their coarse meshes of k-points, the list's energies can be several meV off.", "The polarisation is averaged over about 0.1 eV, and is negative since it favours the minority spin.", "Spins are parallel out to 2.59 Å, and opposed in all of the Mn2–Mn4 pairs at 2.61 Å and in all of the Mn1–Mn3 pairs at 2.67 Å.", "This is the lowest state found from 79 collinear starts. The list's distances and energies, per Mn, are from rougher runs with fewer k-points, on the structure relaxed from parallel spins. The order that ends lowest has none of Mn4–Mn4 at 2.59 Å, all of Mn2–Mn4 at 2.61 Å, all of Mn1–Mn3 at 2.67 Å and all of Mn2–Yb at 3.23 Å opposed. Some spins of a parallel start turned over by themselves, so there is no relaxed parallel state to compare with. The list leaves out further states, from +66 up.", "Spin–orbit coupling takes the ground state's density of states at the Fermi level from 0.84 to 2.46 per eV per atom. So large a change may come from a sharp peak, and is then unreliable."]}}